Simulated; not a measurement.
{"title": "A matched pair for the selective deposition of Ru: Ru(EtCp)₂, with nPrCOOH as the inhibitor, on Ru(0001) and on Si₃N₄", "precursor": "Ru(EtCp)₂ [bis(ethylcyclopentadienyl)ruthenium]", "inhibitor": "nPrCOOH [butanoic acid]", "co-reactant": "H₂ [hydrogen]", "series": ["Selective deposition: Ru(EtCp)₂ [bis(ethylcyclopentadienyl)ruthenium], after each inhibitor, on two surfaces. The first is bare Ru(0001), and the second is amorphous Si₃N₄ with 4.3 NH₂ and 4.3 NH per nm²"], "method": "Plane-wave PAW DFT, on periodic slabs. Learned potentials quenched any glass and proposed the poses and paths, and r²SCAN+rVV10 refined the lowest, so it gives the structures, bond lengths and charges. The other functionals' energies are single points on those structures, with hybrids only where the slab has a gap. A lower pose or path may exist, and only a few sorts of first reaction were searched. On a layer those were up to three sorts at what is left of the surface, and one attack on the inhibitor.", "known_errors": "Such calculations failed our test of whether they predict a measured selectivity. A kinetic rule, which we fixed beforehand, turned their energies into a call of growth on one surface, on the other, or with no selectivity. It was right for 22 of 50 published cases (44%), where always saying “no selectivity” is right for 25. Of the 25 selective cases it got 6 and had 3 backwards, and it called 9 of the other 25 selective. Where all the functionals agreed it was right for 19 of 38. On 24 further cases it got 11, as does that same guess. This tests the slabs, the energies and that rule together, and says nothing of any one energy's accuracy. The simpler comparisons of rates that are given here weren't tested themselves, and neither they nor the methods' agreement should be read as a forecast of whether or where a film grows. Each surface is one small, ideal patch, which is taken to stay as it is. A rate is that of the most reactive site that was found, however scarce, so a face with few such sites can seem as reactive as one with many. Steps, grain boundaries, dirt, later reactions, the precursor's decomposition in the gas and the growth of nuclei are left out, so a ratio of first steps' rates isn't a film's selectivity. This method's transition states missed our check against measurements: r²SCAN+rVV10 put 18 of 19, mostly of small molecules on silicon and metals, lower against the gas than experiments do, and was off by 0.38 eV on average (76% of their mean size, or 3.7 decades in a rate at 250 °C), and rev-vdW-DF2 by 0.30 eV (59%). A second check judged r²SCAN+rVV10's mean errors by pass marks that we fixed beforehand. Its measurements are mostly of small molecules, and its desorptions mostly of weakly bound ones, near 200 K. The 55 free-energy barriers to desorption from metals were 22% off, mostly too high, which passes, but is no better than guessing one value for all (rev-vdW-DF2 was 30% off, mostly too low, and misses). Without Au and Ag r²SCAN+rVV10's error is 32%, which would miss. The 31 on bare oxides and graphite were 18% off, which passes (rev-vdW-DF2 was 29% off, and misses). The 20 prefactors of desorption were 1.5 decades off, mostly too high, which only just passes, but is no better than guessing one value for all. The 16 free-energy barriers to a first reaction on metals were 26% off, mostly too low, which misses (rev-vdW-DF2 was 26% off, mostly too low, and misses). The 14 free-energy barriers to a layer's decomposition on metals were 51% off, mostly too high, which misses, and is no better than guessing one value for all (rev-vdW-DF2 was 50% off, and misses). The worst was four times too high, in a perfect layer that left its fragments no free site, and 3 more layers gave no value. The 10 chances that a precursor reacts at a collision were 4.2 decades off, too high in 8, which misses, and is no better than guessing one value for all (rev-vdW-DF2 was 4.0 decades off, too high in 8, and misses). About half of those references are our estimates from the dose that saturates a face, whereas the calculation is for its best site. The 12 chances that H₂ or CH₄ reacts at a collision with a metal were 1.6 decades off, too high in 12, which passes (rev-vdW-DF2 was 1.0 decades off, too high in 10, and passes). The 43 full layers' densities were 27% off, which misses. On metals the outcome was right for 42 of 43 molecules that react on heating, and 18 of 27 that leave whole, which misses. Another 5 of its slowest cases hadn't ended. No rate was checked for a precursor of Mo, Ru or Hf, on a native oxide, or for any precursor on a layer. The Si₃N₄ slab isn't in its lowest form. The values here count from the slab as it was prepared, unless they say otherwise.", "definitions": "Energies are electronic ones, in eV, with no zero-point term. A binding energy, a top and a reaction energy count from the surface and the molecule apart, and are negative where they lie lower. A reaction's top is its highest saddle, or what stands in for one, and its products may lie higher still. Its barrier is that top above the whole molecule's bound state, as it's given. No barrier was searched between that state and the gas or a path's start, so the desorption barrier is taken as the binding's size. A reaction's values are those of the site where its path was followed, and its product may lie lower at another. A table of the fastest reaction's rates takes each method's own fastest at each temperature. But on a layer each reaction's way in from the gas was followed too, and gives the top where it's the harder step. A layer's loss counts from the intact layer, with any co-reactant apart. It's that of one of the better-held molecules, so a weaker one may go sooner, and the last ones later. A method that has no value for it is given r²SCAN+rVV10's in the fates. Those and the uptakes are a freshly dosed layer's, before any co-reactant. A star marks what is bound to the surface, and ·H a molecule or ligand that has taken up a hydrogen.", "rates": {"about": "Rates are by transition-state theory, from each named method's energies on r²SCAN+rVV10's structures, with a value for each temperature. The spread is the range of the methods' logarithms. rev-vdW-DF2 and optB88-vdW are close kin, so their agreement shows little. Gases are ideal, with their translation, rigid rotation, symmetry number and spin. Calculated vibrations are r²SCAN+rVV10's harmonic ones, of the whole molecule and of the surface's light atoms that it engages. A small imaginary one counts as real, and any under 50 cm⁻¹ is raised to that. Estimated vibrations come from a rule of ours, which turns a gas's rigid motions into soft vibrations and is fitted to calculated ones, so their prefactors are only typical ones. On 919 calculated states, most of them outside that fit, it misses the free energy's thermal part by 12% on average (about 13-fold in a rate at 280 °C), and by far more with bulky ligands, so it's shifted to match a like calculated state where there is one. For a bulky precursor that is bonded or reacting on an insulator's layer, that shift instead comes from fits of ours to how tightly its structure is held, made on about 4,000 calculated states. With each face left out in turn, they miss those states' thermal part by 5% on average (about threefold in a rate at 250 °C). They're less sure in the most crowded states, and at a top that is no saddle. On a conductor's layer the same fits are used, and are less sure, since they were made on insulators. They're corrected there by half of their mean miss on the clean face, for that precursor or else for others. Every site is taken to cover 0.2 nm², to match the calculated one, to ignore its neighbours and to trap each molecule that strikes it while it's empty. Desorption follows from that by detailed balance. “At once” marks a constant over kT/h, about 10¹³ s⁻¹, where this theory fails and no spread is given. A reaction's rate is how fast an unreacted site is converted for good, if that were its only reaction. A product can fall back until its by-product leaves, or until a further step uses it up, which is assumed to take a second. Only the time that a site spends unreacted is counted, so a rate can exceed that step's. A layer's group that leaves as a molecule counts as lost only once it's in the gas. An H atom that splits off an arriving molecule on a metal is assumed not to return. The rate includes the wait for a molecule, so it can't exceed the collisions, and methods that all reach that limit may still differ on the barrier. Tunnelling, other conformers and a weakly bound molecule's free gliding are left out, so the spread isn't the whole error. These are single steps on an ideal face, and not rates of growth.", "celsius": [150, 250, 350], "pressures_Pa": {"precursor": 10, "inhibitor": 100, "co-reactant": 100}}, "surfaces": {"Ru(0001)": {"is": "bare Ru(0001)", "work_function_eV": {"r²SCAN+rVV10": 5.15}}, "Si₃N₄": {"is": "amorphous Si₃N₄ with 4.3 NH₂ and 4.3 NH per nm²", "note": "This is one patch of 1.2 nm² of one glass, whose sites differ from each other and from other patches'. Its top has tetrahedra that share an edge, which may be unusually reactive.", "slab's_band_edges_from_the_vacuum_eV": {"r²SCAN+rVV10": {"highest_filled": -4.53, "lowest_empty": -0.76}, "HSE06-D3(BJ)": {"highest_filled": -5.15, "lowest_empty": -0.75}}}}, "precursor_on_the_clean_surfaces": {"Ru(0001)": {"cell": "1.01 nm², 64 atoms before the gas, 3×3 k-points and 510 eV", "doubts": ["Some of these results are doubtful; see the notes after them."], "whole_molecule": {"held_by": "3 bonds between its Ru and the face's Ru and 5 bonds between its C and the face's Ru", "shortest_distances_Å": {"its Ru to the face's Ru": 2.56, "its C to the face's Ru": 2.14}, "its_most_stretched_bond": "Ru–C, by 114%", "bader_charge_of_the_bound_molecule_e": -0.38, "binding_energy_eV": {"r²SCAN+rVV10": -3.15, "rev-vdW-DF2": -2.7, "optB88-vdW": -2.62, "spread": "0.53 eV (17%)"}, "vibrations": "calculated", "desorption": {"log10_prefactor_per_second_at_250_C": 18.1, "log10_rate_constant_per_second": {"r²SCAN+rVV10": [-20.3, -13.0, -8.0], "rev-vdW-DF2": [-15.0, -8.6, -4.3], "optB88-vdW": [-14.0, -7.9, -3.7], "spread": [6.3, 5.1, 4.3]}}}, "fastest_reaction_by_r²SCAN+rVV10_at_250_C": {"equation": "Ru(EtCp)₂ → C₁₄H₁₇Ru* + H*, by C–H scission", "doubts": ["Its top is the highest structure on the lowest way through all that DFT's search calculated, and may be no true saddle.", "Some of these results are doubtful; see the notes after them."], "sort": "scission of one of its C–H bonds", "lengths_at_its_top_Å": {"C–H, parting": 1.44}, "bader_charge_of_the_gas's_atoms_at_its_end_e": -0.59, "reaction_energy_eV": {"r²SCAN+rVV10": -3.94, "rev-vdW-DF2": -3.44, "optB88-vdW": -3.31, "spread": "0.63 eV (16%)"}, "vibrations": "calculated", "log10_prefactor_per_second_at_250_C": 13.0, "notes_on_the_results": {"doubts": ["An approximate top stands in for its transition state, so its rate is rough.", "On its path the molecule comes near its periodic image, so the values include that contact."]}}, "other_reactions": [{"equation": "Ru(EtCp)₂ → Ru(EtCp)* + EtCp*", "no_result": "DFT followed it, but its top, its product or its rate was unsound, so its values are left out. As calculated it wasn't clearly faster than those that are given, though it might be."}], "notes_on_the_results": {"doubts": ["The bound molecule comes within 2.3 Å of its periodic image, so its energy includes that contact.", "The bound molecule has a bond far longer than in the gas (Ru–C, by 114%), so it's only loosely called whole. Its binding, and the barriers that count from it, are those of a molecule that has already opened or partly come apart."]}}, "Si₃N₄": {"cell": "1.16 nm², 105 atoms before the gas, 1×1 k-points and 510 eV", "doubts": ["Some of these results are doubtful; see the notes after them."], "whole_molecule": {"held_by": "no bond or hydrogen bond, going by distances", "shortest_distances_Å": {"its H to the face's Si": 2.65}, "bader_charge_of_the_bound_molecule_e": -0.01, "binding_energy_eV": {"r²SCAN+rVV10": -0.91, "rev-vdW-DF2": -0.8, "optB88-vdW": -1.08, "HSE06-D3(BJ)": -1.05, "ωB97M-V": -1.04, "spread": "0.28 eV (31%)"}, "vibrations": "calculated", "desorption": {"log10_prefactor_per_second_at_250_C": 17.6, "log10_rate_constant_per_second": {"r²SCAN+rVV10": [8.0, 9.8, 11.0], "rev-vdW-DF2": [9.3, 10.9, 12.0], "optB88-vdW": [6.0, 8.2, 9.7], "HSE06-D3(BJ)": [6.3, 8.5, 9.9], "ωB97M-V": [6.5, 8.6, 10.0], "spread": [3.3, 2.7, 2.3]}}}, "fastest_reaction_by_r²SCAN+rVV10_at_250_C": {"equation": "N–H* + Ru(EtCp)₂ → N–Ru(EtCp)* + EtCpH", "doubts": ["Some of these results are doubtful; see the notes after them."], "sort": "exchange of its EtCp with the face's N–H", "lengths_at_its_top_Å": {"N–H, parting": 1.43, "H–C, forming": 1.29, "Ru–N, forming": 2.11}, "reaction_energy_with_the_by_product_in_the_gas_eV": {"r²SCAN+rVV10": 1.74, "rev-vdW-DF2": 1.67, "optB88-vdW": 1.47, "HSE06-D3(BJ)": 1.69, "ωB97M-V": 1.82, "spread": "0.35 eV (20%)"}, "desorption_barrier_of_the_by_product_eV": {"r²SCAN+rVV10": 0.66, "rev-vdW-DF2": 0.56, "optB88-vdW": 0.74, "HSE06-D3(BJ)": 0.54, "ωB97M-V": 0.48, "spread": "0.26 eV (39%)"}, "vibrations": "calculated", "log10_prefactor_per_second_at_250_C": 12.3, "notes_on_the_results": {"doubts": ["A stretch of its way has no located saddle, and a higher one may lie there.", "A path with a saddle 0.18 eV lower was passed over, for its poorer product or its other stages."]}}, "notes_on_the_results": {"doubts": ["The bound molecule comes within 2.7 Å of its periodic image, so its energy includes that contact."]}}}, "inhibitor_on_the_clean_surfaces": {"Ru(0001)": {"cell": "1.01 nm², 64 atoms before the gas, 3×3 k-points and 540 eV", "whole_molecule": {"held_by": "1 bond between its O and the face's Ru", "shortest_distances_Å": {"its O to the face's Ru": 2.14}, "its_most_stretched_bond": "O–H, by 4%", "bader_charge_of_the_bound_molecule_e": -0.05, "binding_energy_eV": {"r²SCAN+rVV10": -1.27, "rev-vdW-DF2": -1.04, "optB88-vdW": -1.12, "spread": "0.23 eV (18%)"}, "vibrations": "calculated", "desorption": {"log10_prefactor_per_second_at_250_C": 17.3, "log10_rate_constant_per_second": {"r²SCAN+rVV10": [2.9, 5.7, 7.5], "rev-vdW-DF2": [5.6, 7.9, 9.4], "optB88-vdW": [4.7, 7.2, 8.8], "spread": [2.7, 2.2, 1.9]}}}, "fastest_reaction_by_r²SCAN+rVV10_at_250_C": {"equation": "nPrCOOH → C₄H₇O₂* + H*, by C–H scission", "doubts": ["Some of these results are doubtful; see the notes after them."], "sort": "scission of one of its C–H bonds", "lengths_at_its_top_Å": {"C–H, parting": 1.44}, "bader_charge_of_the_gas's_atoms_at_its_end_e": -0.74, "vibrations": "calculated", "log10_prefactor_per_second_at_250_C": 12.0, "notes_on_the_results": {"doubts": ["Its reaction energy is that of a lower form of the product, to which no way was calculated."]}}, "other_reactions": [{"equation": "nPrCOOH → C₄H₇O₂* + H*, by O–H scission", "doubts": ["Some of these results are doubtful; see the notes after them."], "notes_on_the_results": {"doubts": ["Its reaction energy is that of a lower form of the product, to which no way was calculated."]}}]}, "Si₃N₄": {"cell": "1.16 nm², 105 atoms before the gas, 1×1 k-points and 540 eV", "whole_molecule": {"held_by": "1 hydrogen bond between its H and the face's N and 2 hydrogen bonds between its O and the face's H", "shortest_distances_Å": {"its H to the face's N": 1.56, "its O to the face's H": 1.89}, "its_most_stretched_bond": "O–H, by 8%", "bader_charge_of_the_bound_molecule_e": -0.11, "binding_energy_eV": {"r²SCAN+rVV10": -1.13, "rev-vdW-DF2": -1.03, "optB88-vdW": -1.18, "HSE06-D3(BJ)": -1.19, "ωB97M-V": -1.08, "spread": "0.16 eV (14%)"}, "vibrations": "calculated", "desorption": {"log10_prefactor_per_second_at_250_C": 18.2, "log10_rate_constant_per_second": {"r²SCAN+rVV10": [5.6, 8.0, 9.6], "rev-vdW-DF2": [6.8, 9.0, 10.4], "optB88-vdW": [4.9, 7.5, 9.2], "HSE06-D3(BJ)": [4.8, 7.4, 9.1], "ωB97M-V": [6.1, 8.5, 10.0], "spread": [2.0, 1.6, 1.3]}}}, "fastest_reaction_by_r²SCAN+rVV10_at_250_C": {"equation": "NH₂* + nPrCOOH → C₄H₇O₂* + NH₃", "sort": "condensation of its O–H with the face's N–H group", "lengths_at_its_top_Å": {"O–H, parting": 2.08, "H–N, forming": 1.02, "Si–O, forming": 1.74}, "desorption_barrier_of_the_by_product_eV": {"r²SCAN+rVV10": 0.24, "rev-vdW-DF2": 0.18, "optB88-vdW": 0.22, "HSE06-D3(BJ)": 0.23, "ωB97M-V": 0.24, "spread": "0.06 eV (25%)"}, "vibrations": "calculated", "log10_prefactor_per_second_at_250_C": 13.1}, "other_reactions": [{"equation": "nPrCOOH → C₄H₇O₂* + H*, by O–H scission, opening one of the face's Si–N bonds", "notes_on_the_results": {"doubts": ["At 250 °C its product mostly falls back."]}}]}}, "inhibitor_layers": {"Ru(0001)": {"form": "a layer of C₄H₇O₂ from nPrCOOH, held by O–Ru bonds (nPrCOOH → C₄H₇O₂* + ½ H₂)", "molecules_in_the_cell": 10, "molecules_per_nm2": 6.3, "height_Å": 6.6, "bonds_to_the_face": {"O–Ru": {"for_each_molecule": 2.0, "mean_Å": 2.09}}, "share_of_the_face_hidden_from_above": 1.0, "widest_opening_from_above_Å": 0.0, "widest_opening_with_one_missing_Å": 1.8, "energy_of_adding_the_first_eV": {"r²SCAN+rVV10": -1.7, "rev-vdW-DF2": -1.46, "optB88-vdW": -1.58, "spread": "0.24 eV (14%)"}, "loss_by_heat": {"equation": "C₄H₇O₂* → C₄H₇O* + O*", "doubts": ["An acid's layer on a metal may also decompose by C–H scission, which wasn't searched, and so may go far sooner than this.", "Some of these results are doubtful; see the notes after them."], "reaction_energy_eV": {"r²SCAN+rVV10": 1.13, "rev-vdW-DF2": 0.97, "optB88-vdW": 1.03, "spread": "0.16 eV (14%)"}, "vibrations": "calculated and estimated", "log10_rate_of_crossing_its_top_per_molecule_per_second": {"r²SCAN+rVV10": [-4.8, -1.4, 1.0], "rev-vdW-DF2": [-2.0, 0.9, 2.9], "optB88-vdW": [-3.1, 0.0, 2.1], "spread": [2.8, 2.3, 1.9]}, "notes_on_the_results": {"doubts": ["By r²SCAN+rVV10 at 250 °C its product mostly falls back, so its rate of crossing is an upper limit on its decomposing by this path.", "In C₄H₇O₂* → C₄H₇O* + O* nothing was followed to the gas. Its products lie where the path ended, which may be far above their lowest places. So the molecule may decompose nearly as fast as it crosses that top."]}}}, "Si₃N₄": {"form": "a layer of C₄H₇O₂ from nPrCOOH, held by O–Si bonds, in place of some of the face's NH₂ (nPrCOOH + NH₂* → C₄H₇O₂* + NH₃)", "molecules_in_the_cell": 5, "molecules_per_nm2": 4.3, "height_Å": 4.5, "bonds_to_the_face": {"O–Si": {"for_each_molecule": 1.0, "mean_Å": 1.67}}, "hydrogen_bonds": {"the face's N–H to its O": {"for_each_molecule": 0.6, "mean_Å": 2.08}}, "share_of_the_face_hidden_from_above": 0.94, "widest_opening_from_above_Å": 1.7, "widest_opening_with_one_missing_Å": 3.1, "face's_protons_left_in_the_cell": {"N–H": 5}, "energy_of_adding_the_first_eV": {"r²SCAN+rVV10": -0.9, "rev-vdW-DF2": -0.82, "optB88-vdW": -0.98, "HSE06-D3(BJ)": -0.88, "ωB97M-V": -0.96, "spread": "0.16 eV (18%)"}, "loss_by_heat": {"equation": "C₄H₇O₂* + H* → C₃H₈ + CO₂*", "doubts": ["Some of these results are doubtful; see the notes after them."], "reaction_energy_with_the_by_product_in_the_gas_eV": {"r²SCAN+rVV10": 0.63, "rev-vdW-DF2": 0.49, "optB88-vdW": 0.7, "HSE06-D3(BJ)": 0.58, "ωB97M-V": 0.76, "spread": "0.27 eV (43%)"}, "vibrations": "calculated", "log10_rate_per_molecule_per_second": {"r²SCAN+rVV10": [-28.3, -20.3, -14.9], "rev-vdW-DF2": [-25.9, -18.4, -13.3], "optB88-vdW": [-27.0, -19.3, -14.1], "HSE06-D3(BJ)": [-30.1, -21.8, -16.2], "ωB97M-V": [-33.0, -24.2, -18.1], "spread": [7.1, 5.8, 4.8]}, "notes_on_the_results": {"doubts": ["The layer is crowded, in that its weakest molecule gains 0.3 eV less than a lone one in r²SCAN+rVV10. Any one molecule's loss can relieve that, so a fast loss may only thin the layer."]}}, "loss_by_H₂": {"equation": "C₄H₇O₂* + H₂ → nPrCOOH + H*", "doubts": ["Some of these results are doubtful; see the notes after them."], "reaction_energy_with_the_by_product_in_the_gas_eV": {"r²SCAN+rVV10": 1.23, "rev-vdW-DF2": 1.07, "optB88-vdW": 1.37, "HSE06-D3(BJ)": 1.02, "ωB97M-V": 1.34, "spread": "0.35 eV (28%)"}, "vibrations": "calculated", "log10_rate_per_molecule_per_second": {"r²SCAN+rVV10": [-18.7, -14.5, -11.7], "rev-vdW-DF2": [-18.0, -13.9, -11.2], "optB88-vdW": [-19.2, -14.9, -12.0], "HSE06-D3(BJ)": [-18.1, -14.0, -11.3], "ωB97M-V": [-21.7, -17.0, -13.7], "spread": [3.7, 3.1, 2.5]}, "notes_on_the_results": {"doubts": ["The layer is crowded, in that its weakest molecule gains 0.3 eV less than a lone one in r²SCAN+rVV10. Any one molecule's loss can relieve that, so a fast loss may only thin the layer."]}}}}, "precursor_on_a_full_layer": {"Ru(0001)": {"note": "These take the layer as given, though r²SCAN+rVV10 doesn't show it to stay at 350 °C.", "not_searched": ["The clean face's reaction Ru(EtCp)₂ → Ru(EtCp)* + EtCp* wasn't searched here."], "whole_molecule": {"held_by": "no bond or hydrogen bond, going by distances", "shortest_distances_Å": {"its H to an inhibitor's H": 2.2}, "height_of_its_Ru_above_the_undisturbed_layer's_highest_heavy_atom_Å": 4.3, "bader_charge_of_the_bound_molecule_e": 0.0, "binding_energy_eV": {"r²SCAN+rVV10": -0.54, "rev-vdW-DF2": -0.5, "optB88-vdW": -0.74, "spread": "0.24 eV (44%)"}, "vibrations": "estimated", "desorption": {"log10_rate_constant_per_second": {"r²SCAN+rVV10": ["at once", "at once", "at once"], "rev-vdW-DF2": ["at once", "at once", "at once"], "optB88-vdW": [10.8, 12.2, "at once"]}}}}, "Si₃N₄": {"cell": "1.16 nm², with 155 atoms in the slab and its layer, 1×1 k-points and a cutoff of 540 eV", "whole_molecule": {"held_by": "no bond or hydrogen bond, going by distances", "shortest_distances_Å": {"its Ru to an inhibitor's H": 3.06}, "height_of_its_Ru_above_the_undisturbed_layer's_highest_heavy_atom_Å": 1.1, "bader_charge_of_the_bound_molecule_e": 0.02, "binding_energy_eV": {"r²SCAN+rVV10": -0.84, "rev-vdW-DF2": -0.74, "optB88-vdW": -1.07, "HSE06-D3(BJ)": -0.81, "ωB97M-V": -0.98, "spread": "0.33 eV (39%)"}, "vibrations": "estimated", "desorption": {"log10_prefactor_per_second_at_250_C": 18.2, "log10_rate_constant_per_second": {"r²SCAN+rVV10": [9.5, 11.2, 12.3], "rev-vdW-DF2": [10.7, 12.2, "at once"], "optB88-vdW": [6.8, 9.0, 10.5], "HSE06-D3(BJ)": [9.9, 11.5, 12.6], "ωB97M-V": [7.8, 9.9, 11.2], "spread": [3.9, 3.2, null]}}}}}, "precursor_on_a_layer_with_one_molecule_missing": {"Ru(0001)": {"note": "These take the layer as given, though r²SCAN+rVV10 doesn't show it to stay at 350 °C.", "not_searched": ["The clean face's reaction Ru(EtCp)₂ → Ru(EtCp)* + EtCp* wasn't searched here."], "whole_molecule": {"held_by": "no bond or hydrogen bond, going by distances", "shortest_distances_Å": {"its H to an inhibitor's H": 2.19}, "height_of_its_Ru_above_the_undisturbed_layer's_highest_heavy_atom_Å": 3.1, "bader_charge_of_the_bound_molecule_e": 0.0, "binding_energy_eV": {"r²SCAN+rVV10": -0.52, "rev-vdW-DF2": -0.43, "optB88-vdW": -0.69, "spread": "0.26 eV (50%)"}, "vibrations": "estimated", "desorption": {"log10_rate_constant_per_second": {"r²SCAN+rVV10": ["at once", "at once", "at once"], "rev-vdW-DF2": ["at once", "at once", "at once"], "optB88-vdW": [11.3, 12.6, "at once"]}}}, "fastest_reaction_by_r²SCAN+rVV10_at_250_C": {"equation": "Ru(EtCp)₂ → C₁₄H₁₇Ru* + H*, by C–H scission", "doubts": ["Some of these results are doubtful; see the notes after them."], "sort": "scission of one of its C–H bonds", "lengths_at_its_top_Å": {"C–H, parting": 1.61}, "reaction_energy_eV": {"r²SCAN+rVV10": 0.92, "rev-vdW-DF2": 1.49, "optB88-vdW": 1.27, "spread": "0.57 eV (62%)"}, "vibrations": "estimated", "log10_prefactor_per_second_at_250_C": 11.6, "notes_on_the_results": {"doubts": ["By r²SCAN+rVV10 at 250 °C its H could return within a second, so its rate holds only if that H is carried off.", "Its saddle wasn't followed down to the reactants and the products.", "The search moved inhibitors by up to 2.2 Å across the face, and the energies include that. No barrier to those moves was calculated, so the layer may block more than this shows."]}}}, "Si₃N₄": {"cell": "1.16 nm², with 145 atoms in the slab and its layer, 1×1 k-points and a cutoff of 540 eV", "whole_molecule": {"held_by": "no bond or hydrogen bond, going by distances", "shortest_distances_Å": {"its H to an inhibitor's H": 2.15}, "height_of_its_Ru_above_the_undisturbed_layer's_highest_heavy_atom_Å": 0.9, "bader_charge_of_the_bound_molecule_e": 0.02, "binding_energy_eV": {"r²SCAN+rVV10": -0.79, "rev-vdW-DF2": -0.68, "optB88-vdW": -1.01, "HSE06-D3(BJ)": -0.77, "ωB97M-V": -0.93, "spread": "0.33 eV (42%)"}, "vibrations": "estimated", "desorption": {"log10_prefactor_per_second_at_250_C": 18.2, "log10_rate_constant_per_second": {"r²SCAN+rVV10": [10.2, 11.8, 12.8], "rev-vdW-DF2": [11.4, 12.7, "at once"], "optB88-vdW": [7.5, 9.6, 11.0], "HSE06-D3(BJ)": [10.4, 11.9, 12.9], "ωB97M-V": [8.5, 10.4, 11.6], "spread": [3.9, 3.1, null]}}}, "fastest_reaction_by_r²SCAN+rVV10_at_250_C": {"equation": "N–H* + Ru(EtCp)₂ → N–Ru(EtCp)* + EtCpH", "doubts": ["Some of these results are doubtful; see the notes after them."], "sort": "exchange of its EtCp with the face's N–H", "lengths_at_its_top_Å": {"N–H, parting": 1.43, "H–C, forming": 1.37, "Ru–N, forming": 2.17}, "reaction_energy_with_the_by_product_in_the_gas_eV": {"r²SCAN+rVV10": 2.37, "rev-vdW-DF2": 2.34, "optB88-vdW": 2.06, "HSE06-D3(BJ)": 2.45, "ωB97M-V": 2.42, "spread": "0.39 eV (16%)"}, "vibrations": "estimated", "log10_prefactor_per_second_at_250_C": 11.9, "notes_on_the_results": {"doubts": ["Its saddle wasn't followed down to the reactants and the products."]}}}}, "comparison": {"about": "These are calculated steps on ideal slabs, and no forecast of whether or where a film grows, even where the methods agree. A rule that we built on such steps called 22 of 50 published cases of selective deposition rightly (44%), where always saying “no selectivity” gets 25. What follows comes from the same states as the rates above. The precursor's uptake is how often an empty site gains it for at least a second. Where the bound molecule stays that long, every collision is assumed to count, less any that a calculated saddle before that state turns back. Otherwise it's the collisions times the chance of its likeliest reaction that leaves its central atom there. It has a range where a product can fall back or carry that atom off, or where the whole molecule, if it ignored its neighbours, would fill most sites but leaves within a second, as the further step that uses that state up takes a second or no time. Where r²SCAN+rVV10 has a by-product leave within that second, its calculated exit is the further step, and gives no range. By our own criterion the inhibitor stays where a lone molecule takes the layer's form within 100 s at 100 Pa, and then can't return to the gas within a second. A form that loses an H to a metal, or an acidic one to a bare metallic nitride's N or a metal's adsorbed O (whose hop to the metal is assumed), stays instead unless it's over 0.2 eV uphill in free energy, with that H adsorbed or gone as H₂ at 0.1 Pa, and always where we lack the H's energy. The layer is then taken to be complete, unless heat removes one of its molecules, or takes one over the top of a scission on a metal (other than a β hydrogen's), within a second, which may only thin it, and the precursor then has no rate. Nor has it where a form that wouldn't last crosses such a top, or loses one of two fragments other than H, sooner than it returns to the gas. Otherwise, where no form stays the surface is taken to be clean, though a few molecules may still break there, and where only another form does, whose layer wasn't calculated, the precursor has no rate. A layer is full by our own cut-off on what a further molecule gains, and a missing molecule's site is as it was before the inhibitor came. Further bonds, cross-links and reactions of a molecule's leftover ligands are left out, and only a few sorts of loss were searched. A form that has given off a by-product is assumed not to return, though on a hydroxylated oxide it might, by taking a neighbouring OH's proton.", "the_inhibitor's_fate": {"Ru(0001)": {"note": "These leave out a possible way of decomposing, which wasn't searched.", "r²SCAN+rVV10": ["stays", "stays", "thins or decomposes"], "rev-vdW-DF2": ["stays", "thins or decomposes", "thins or decomposes"], "optB88-vdW": ["stays", "thins or decomposes", "thins or decomposes"]}, "Si₃N₄": {"r²SCAN+rVV10": ["stays", "stays", "stays"], "rev-vdW-DF2": ["stays", "stays", "stays"], "optB88-vdW": ["stays", "stays", "stays"], "HSE06-D3(BJ)": ["stays", "stays", "stays"], "ωB97M-V": ["stays", "stays", "stays"]}}, "log10_of_the_precursor's_uptake_on_Ru(0001)_over_that_on_Si₃N₄": {"without the inhibitor": {"r²SCAN+rVV10": [24.2, 20.6, 18.1], "rev-vdW-DF2": [24.3, 20.7, 18.2], "optB88-vdW": [20.4, 17.5, 15.5], "spread": [3.9, 3.2, 2.7]}}, "at_250_C": {"the inhibitor": "By r²SCAN+rVV10, on Ru(0001) the inhibitor stays, and on Si₃N₄ it stays. On Ru(0001) heat breaks up a better-held molecule of the layer in very roughly 10^1 s (C₄H₇O₂* → C₄H₇O* + O*, +1.1 eV), though its fragments lie so high, where its path ended, that they would nearly always rejoin. What that leaves can differ from the calculated gap. On Ru(0001) the layer may decompose far sooner than calculated, by a scission that wasn't searched. On Ru(0001) no rate is given for the layer's loss by H₂. By rev-vdW-DF2 and optB88-vdW, on Ru(0001) it thins or decomposes. The film's own surface is like Ru(0001), so in this model further doses of the inhibitor would fare on the film as they do there.", "without the inhibitor": "By r²SCAN+rVV10, on Ru(0001) the precursor binds by 3.2 eV and stays, and is assumed to be taken up at every collision, which is an upper limit, as any barrier on its way in is left out. On Ru(0001) its bound state already has a bond far longer than in the gas, and so is partly reacted. On Si₃N₄ the precursor is taken up by reacting (N–H* + Ru(EtCp)₂ → N–Ru(EtCp)* + EtCpH), at under 10^-10 s⁻¹. On Si₃N₄ part of that reaction's way has no calculated top, so the rate may be too high. On Si₃N₄ that reaction may have an easier way than the one that is given, so the rate may be too low. Its calculated uptake is at least tenfold faster on Ru(0001) by all 3 methods."}}, "run_times": {"about": "Measured hours of all the calculations that this pair draws on, most of which other records share. A card is a GPU.", "programs": ["dft", "dft", "PET-MAD-S 1.6.0", "dft-python", "simple-dftd3 1.7"], "r²SCAN+rVV10": {"core_hours": 2332.19, "card_hours": 0.31}, "rev-vdW-DF2": {"core_hours": 322.17}, "optB88-vdW": {"core_hours": 343.44}, "HSE06-D3(BJ)": {"core_hours": 37.22, "card_hours": 0.1}, "ωB97M-V": {"core_hours": 124.97, "card_hours": 0.16}, "searches, and other runs": {"core_hours": 1173.73, "card_hours": 0.27}}}